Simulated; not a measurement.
{"formula": "Sn3PS4F3", "space_group": "R3", "property": "band gap under pressure", "method": {"name": "r²SCAN, from cells of slightly less and more volume with the shape and atoms relaxed, at 0 K", "program": "dft", "known_error": "In our tests of r²SCAN on nine mostly stiff crystals without moments, the gap's dE/d ln V was on average 1.0 eV from the measured one and its dE/dP 7 meV per GPa, though a soft crystal's error per GPa can be many times that."}, "notes": ["The slopes leave out spin–orbit coupling, which can change them.", "The remaining notes are on the crystal's structure and ground state.", "The gap in r²SCAN is typically 20 to 30% too narrow, by our tests."], "caution": "Some of these results are doubtful; see the notes after them.", "structure": {"cell": {"a": 12.909, "c": 5.929}, "sites": [["Sn", "9b", 0.092, 0.5293, 0], ["P", "3a", 0, 0, 0.91], ["S", "3a", 0, 0, 0.5659], ["S", "9b", -0.1134, 0.8299, 1.0243], ["F", "9b", 0.099, 0.3897, 0.163]], "relaxed_in": "r²SCAN", "starting_structure": "a calculated one from the Open Quantum Materials Database"}, "values": {"gap_slope_with_pressure_meV_per_GPa": -61.6, "gap_slope_with_log_volume_eV": 0.55, "least_direct_gap_slope_with_log_volume_eV": 1.06, "hydrostatic_bulk_modulus_GPa": 9.0}, "ground_state": {"method": "r²SCAN", "program": "dft", "energy_above_hull_meV_per_atom": 49, "band_gap_eV": 2.57, "band_gap_with_spin_orbit_eV": 2.54, "magnetic_order": "none"}, "notes_on_the_results": {"notes": ["With 2% less and more volume (steps of 0.02 in ln V), and the shape and atoms relaxed, the pressure changes by +0.19 and −0.16 GPa, which is a bulk modulus of 9.0 GPa. Each 1% of volume changes a by 0.46% and c by 0.08%.", "The r²SCAN gap changes by −12 meV when squeezed and by +10 meV when stretched, so dE/d ln V is 0.55 eV and dE/dP is −61.6 meV per GPa.", "The least direct gap changes by −22 meV when squeezed and by +21 meV when stretched, so its dE/d ln V is 1.06 eV and its dE/dP is −118.0 meV per GPa.", "A slope of under 1 eV in the volume is within the method's error, so even its sign is unsure.", "The remaining notes are on the crystal's structure and ground state.", "The crystal's relaxation moved far from the starting structure."]}, "run_times": {"this_property": ["r²SCAN relaxation in a fixed cell, 5 runs (11 atoms, 135 k-points): from 12 s (2 steps) to 20 s (6 steps) on 16 vCPUs (AMD EPYC), summing to 77 s.", "r²SCAN single point with band energies, 3 runs (11 atoms, 36 k-points, bands at 30 k-points): 12 s each on 4 vCPUs (AMD EPYC), summing to 36 s.", "Together these used 23 vCPU-minutes."]}}